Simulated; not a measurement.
{"defect": "a dangling bond on N, backed by two Ga and one Al", "passivant": "O in place of the N", "place": "1.1 Å into the Al₀.₂₅Ga₀.₇₅N from interface 2, the N face, (000-1), of Al₀.₂₅Ga₀.₇₅N under Si₃N₄", "stack": "Si₃N₄ on the polar faces of Al₀.₂₅Ga₀.₇₅N", "series": ["one dangling bond's passivants (at H163, a dangling bond on N, backed by two Ga and one Al) in a stack of Si₃N₄ on the polar faces of Al₀.₂₅Ga₀.₇₅N, by the passivant", "O in place of the N on the dangling bonds in a stack of Si₃N₄ on the polar faces of Al₀.₂₅Ga₀.₇₅N"], "model": "The clean cell has 292 atoms and is 11.5 × 11.5 Å in the plane. It repeats 12 Å of Al₀.₂₅Ga₀.₇₅N and 11 Å of amorphous Si₃N₄, with no vacuum. In the plane the Al₀.₂₅Ga₀.₇₅N has r²SCAN's lattice constant of GaN (a = 3.184 Å). About a quarter of each plane's cations are Al, at random, but its band edges are an ordered alloy's. The film is one small network of about 3.0 g/cm³, which stands in for the glass. 10% of its atoms are H, which its band edges and permittivity leave out. Interface 1 has ten Ga–N and three Al–N bonds to the film. Interface 2 has seven N–Si bonds to the film, with three threefold N atoms left unbonded to it. Both faces' bonding was chosen by counting electrons, to fill every bond and to offset the crystal's polarisation. In r²SCAN the highest filled level, which lies mostly on N in the film, is 0.5 eV over the channel's valence edge. The cell has one twofold N atom, five fourfold N atoms and one fivefold Si atom. The cell has the bonds of a model of Si₃N₄ on the polar faces of GaN. That is one of 48 networks that were annealed by switching bonds under a model of springs, with 21 H atoms on chosen sorts of site. The learned potential PET-MAD relaxed the lowest, and r²SCAN chose among eight for a low energy, a clean gap, a small field in the channel and a usual density. The cell was aged until 47 anneals and pushes with PET-MAD proposed nothing that r²SCAN put 0.01 eV lower. r²SCAN then relaxed its atoms and its period. A real interface has many local structures, and this is only one.", "method": "Plane-wave PAW DFT in our DFT code, with waves that fade out about a cutoff of 510 eV and end at 561, the one k-point (¼, ¼, ¼) and 0.01 eV of Gaussian smearing. The meta-GGA r²SCAN and the screened hybrid HSE06 each relaxed all the atoms, at a fixed lattice. The learned potential PET-MAD, which knows no charge, relaxed 12 starts of the bare defect and 17 with the passivant, and proposed their forms. Rough neutral single points, and then the relaxed states' orbitals, suggested which charges could be stable with the Fermi level between about 0.0 and 4.9 eV on HSE06's scale below. No charge past ±4 was tried, nor past ±2 in a cell that differs from the clean one only by an O atom or an added H. r²SCAN relaxed the likeliest forms, and any that were built by rule, with the charge +3, +2, +1, 0 or −1 when bare and +2, +1 or 0 with the passivant. HSE06 relaxed the lowest of them, and further starts. Each charge's lowest state was then solved again with a free spin and a search for lower electronic states. A charge counts only if it stays at the defect, and its periodic images are removed by this study's own solution of Komsa and Pasquarello's model for layered dielectrics. The single points are only of the charges that HSE06 holds. So small a cell can't show a shallow level. A layer's band edges are calculated apart, in the same functional on a k-mesh, and lined up by the potential at its inner atoms. They are the bulk material's, and lack a thin layer's confinement, though a monolayer's are those of the lone sheet. A crystal's have r²SCAN's shift from spin–orbit coupling, which nothing else has, and a glass's lie in the tails of its bands. No energy has vibrations or temperature.", "known_errors": "Against 10 measured activation energies of H₂'s reaction with dangling bonds and of the H's loss, with zero-point terms, HSE06 was 0.35 eV off on average (16% of their size). That missed our marks, but beat predicting no change between like cases. The others' mean misses were: HISS 0.36 eV (17%), r²SCAN 0.39 eV (18%). At the Si and Ge of a channel, its barriers counted from H₂ in the gas were on average 0.33 eV too low (21%), and its energies to free an H atom 0.48 eV too high (18%). Some of the measured barriers count from H₂ dissolved in the oxide, which could move that first error by 0.1 eV (6%) either way. Those are all in Si, SiGe, SiC or SiO₂, and no other material's, passivant's or step's energy was checked. r²SCAN's anharmonic X–H stretches were on average 2.6% from 12 measured ones, some of them on free surfaces. That failed our check, as it did no better between like cases than predicting no change. Against 10 measured levels of dangling bonds at Si and SiC under SiO₂, HSE06 was 0.58 eV off on average (28% of the gap). That failed our check, as it did no better between like cases than predicting no change. On Si its +1/0 levels were on average 0.31 eV too low (28%), and its 0/−1 levels 0.13 eV too high (12%). On SiC those of a C adatom over a second-layer C, which may not be the measured centre, were 2.01 eV too high (62%). On the hollow site, which was tried afterwards, its +1/0 level was 0.43 eV too low (13%), and its 0/−1 level 0.92 eV too high (28%). Against 46 measured levels of main-group defects in bulk crystals, placed in the middle of such stacks' channels, HSE06 gave a value for 43, and was 0.13 eV off on average (7% of the gap). That missed our marks, but beat predicting no change between like cases. Against 24 measured levels of transition metals placed likewise, HSE06 was 0.18 eV off on average (13% of the gap). That passed our check. Against 9 measured levels in insulators, which are less surely assigned, HSE06 gave a value for 7, and was 0.54 eV off on average (8% of the insulator's calculated gap), mostly too low. That missed our marks, but beat predicting no change between like cases. Against 36 measured valence offsets at insulators, HSE06 was 0.73 eV off on average (36% of their size), mostly too low. That missed our marks, but beat predicting no change between like cases. HSE06's isotropic hyperfine couplings were a median of 22% from 9 measured ones. That missed our marks, but beat predicting no change between like cases. This stack's HSE06 barrier for holes from Al₀.₂₅Ga₀.₇₅N into amorphous Si₃N₄, at its (0001) face, is 0.83 eV (19% of the latter layer's calculated gap) under one laboratory's measurement. This stack's HSE06 barrier for electrons from Al₀.₂₅Ga₀.₇₅N into amorphous Si₃N₄, at its (0001) face, is 0.70 eV (94%) over one laboratory's measurement. At the nitride's K centre (a dangling bond on Si with three N behind it), HSE06 had the neutral's spin on that Si, as measured, at 6 of 6 sites, and the measured negative U at 2 of 6 sites (with no value at 1). The mean of its two levels was 1.22 eV too low (27% of the gap). This is no independent check. A 4×4 k-mesh moved r²SCAN's formation energies of seven defects by up to 0.03 eV (about 1%) in a stack on Si that is 12 Å wide, and a Si vacancy's by 0.18 eV (about 5%) in one of 11 Å. The search for forms had one round unless the method says two, and it can miss a lower one, above all in a glass. After one round, a harder search put some charge over 0.1 eV lower in r²SCAN in 18 of 70 random defects, by 0.55 eV on average (19% of those formation energies) and up to 1.3. After two, a third round did so in 8 of 50 others, by 0.47 eV on average (23% of those formation energies) and up to 1.0. A state with fewer than two unpaired electrons had our DFT code's light search for lower electronic states, and its standard one lowered none of 180 such states. In 139 defects, VASP's r²SCAN levels on the same structures differed by 0.02 eV on average (0.8% of the first layer's HSE06 gap). In 73 cases drawn at random, a wider search from another seed found a passivated form over 0.1 eV lower in r²SCAN for 21, by up to 3.44 eV (74% of its binding energy). In 69 cases, VASP's r²SCAN binding energy on the same structures differed by 0.03 eV on average (0.5%).", "notes": ["In HSE06 the valence band of amorphous Si₃N₄ reaches into the gap of Al₀.₂₅Ga₀.₇₅N, to 0.48 eV, so a level or a Fermi level under that lies in that band.", "With the passivant: None of the other charges that were tried gave HSE06 a deep level in that range. This cell can't show a shallow level."], "conventions": "Edges, levels and orbitals count from each functional's own valence edge of Al₀.₂₅Ga₀.₇₅N, where that layer comes nearest to the bare defect. A built-in field makes that edge vary with depth, which moves any energy that changes the charge. A binding energy is what it takes to remove the passivant, and a reaction energy is negative where passivation gives energy off. An energy at an edge or at mid-gap has the Fermi level there in Al₀.₂₅Ga₀.₇₅N, and each defect in its lowest held charge. Atoms keep their numbers in the clean stack, added ones follow those, and z runs across the layers. Each near atom is at its periodic image nearest the defect, so a bond may cross the cell's edge. An IAO charge is an atom's charge in our DFT code's intrinsic atomic orbitals.", "band_edges_eV": {"HSE06": {"Al₀.₂₅Ga₀.₇₅N": {"valence": 0.0, "conduction": 3.72}, "amorphous Si₃N₄": {"valence": 0.48, "conduction": 4.92}}, "HISS": {"Al₀.₂₅Ga₀.₇₅N": {"valence": 0.0, "conduction": 4.6}, "amorphous Si₃N₄": {"valence": 0.43, "conduction": 5.71}}, "TASK": {"Al₀.₂₅Ga₀.₇₅N": {"valence": 0.0, "conduction": 3.68}, "amorphous Si₃N₄": {"valence": 0.55, "conduction": 5.07}}, "r²SCAN": {"Al₀.₂₅Ga₀.₇₅N": {"valence": 0.0, "conduction": 2.9}, "amorphous Si₃N₄": {"valence": 0.56, "conduction": 4.12}}, "G₀W₀ from HSE06, in the bulk crystal, on HSE06's scale, with no like correction to the defect's levels": {"known_error": "G₀W₀'s edges aren't shown to be better than the hybrids'. It has no vertex terms or vibrations, its gap of Si is 1.41 eV, or 26% over the 1.12 measured at room temperature, and a start from r²SCAN made seven crystals' gaps 6 to 15% narrower.", "Al₀.₂₅Ga₀.₇₅N": {"valence": -0.83, "conduction": 3.66}}}, "reaction_energy_at_mid-gap_eV": {"exchanging atoms with O₂ molecules and N₂ molecules": {"HSE06": -4.21, "HISS": -4.29, "r²SCAN": -4.03}}, "effect on the gap of Al₀.₂₅Ga₀.₇₅N": {"bare, it has a deep level in the gap; with the passivant, it is neutral across the gap": ["HSE06", "HISS", "r²SCAN"]}, "lowest_held_charges_as_the_Fermi_level_rises_through_that_gap": {"bare": {"HSE06": ["0", "−1"], "HISS": ["0", "−1"], "TASK": ["0", "−1"], "r²SCAN": ["0", "−1"]}, "passivated": {"HSE06": ["0"], "HISS": ["0"], "r²SCAN": ["0"]}}, "charge_transition_levels_eV": {"bare": {"0/−1": {"HSE06": 1.52, "HISS": 1.98, "TASK": 0.98, "r²SCAN": 1.02}}, "passivated": "No deep level was found."}, "agreement_of_the_functionals": {"all_give_the_reaction_with_the_elements_one_sign": true, "all_give_one_effect_on_the_gap": true}, "bare_at_mid-gap_in_HSE06": [{"charge": "−1", "net_spin_moment_mu_B": 0, "atoms": [{"atom": "N11", "bonds_angstrom": {"Al23": 1.812, "Ga27": 1.845, "Ga24": 1.849}, "bond_angles_degrees": [111.2, 113.6, 118.0], "iao_charge": -1.0, "iao_charge_in_the_clean_stack": -0.88}], "largest_move_of_a_host_atom_angstrom": {"within 5 Å": 0.12, "beyond": 0.05}, "localised_orbitals": [{"eV": 1.12, "spin": "both", "filling": 1.0, "share_on_the_near_atoms": 0.86, "largest_shares": {"N11": 0.54, "N5": 0.1}}], "included_correction_for_periodic_images_eV": 0.12}], "passivated_in_HSE06": [{"charge": "0", "net_spin_moment_mu_B": 0, "atoms": [{"atom": "O293", "bonds_angstrom": {"Al23": 1.826, "Ga27": 1.91, "Ga24": 1.913}, "bond_angles_degrees": [111.9, 115.0, 118.8], "iao_charge": -0.79}], "new_bonds_angstrom": {"Al23–O293": 1.83, "Ga24–O293": 1.91, "Ga27–O293": 1.91}, "largest_move_of_a_host_atom_angstrom": {"within 5 Å": 0.06, "beyond": 0.02}, "included_correction_for_periodic_images_eV": 0.0, "near_atoms_angstrom": {"O293": [0.0, 0.0, 0.0], "Al23": [-0.46, -1.73, 0.37], "Ga27": [1.75, 0.6, 0.46], "Ga24": [-1.34, 1.3, 0.42], "N38": [-0.41, -1.71, 2.3], "Al56": [-0.02, 0.05, 2.91], "N42": [1.72, 0.59, 2.37], "N39": [-1.34, 1.3, 2.34], "H168": [0.52, -1.66, -2.47], "N5": [-2.12, -2.2, -0.13], "N8": [0.85, -2.98, -0.32], "N13": [3.05, -0.65, -0.18], "N12": [-0.92, 3.03, -0.32], "H161": [2.01, 2.28, -1.08], "N6": [-3.09, 0.87, -0.25], "N14": [2.22, 2.38, -0.1], "H174": [2.99, -0.49, -1.19]}}], "charges_tried_and_not_held_with_the_passivant": {"HSE06": {"+1": "the charge or a change of bonds went elsewhere in the stack"}, "r²SCAN": {"+2": "a hole lay in the stack's own filled states, wholly or in part", "+1": "a hole lay in the stack's own filled states, wholly or in part"}}, "run_times": ["r²SCAN relaxation in our DFT code, 13 runs (291 to 292 atoms): 58 to 805 s each on 16 vCPUs (AMD EPYC, Intel Xeon, Intel Xeon 6975P-C).", "search of the defect's forms with the learned potential PET-MAD, 2 runs (291 atoms): 284 to 290 s each on 16 vCPUs (AMD EPYC, Intel Xeon).", "r²SCAN single point with a search for lower states in our DFT code, 4 runs (291 to 292 atoms): 137 to 347 s each on 16 vCPUs (AMD EPYC, Intel Xeon).", "r²SCAN rough single points on the proposed forms in our DFT code, 3 runs (291 atoms): 83 to 147 s each on 16 vCPUs (AMD EPYC, Intel Xeon).", "HSE06 relaxation in our DFT code, 2 runs (291 to 292 atoms): 342 to 348 s each on 16 vCPUs (AMD EPYC, Intel Xeon).", "HSE06 single point with a search for lower states in our DFT code, 4 runs (291 to 292 atoms): 37 to 240 s each on one H200.", "HSE06 relaxation in our DFT code, 3 runs (291 atoms): 19 to 44 s each on one H200.", "HISS single point with a search for lower states in our DFT code, 3 runs (291 to 292 atoms): 59 to 66 s each on one H200.", "TASK single point with a search for lower states in our DFT code, 3 runs (291 to 292 atoms): 134 to 385 s each on 16 vCPUs (AMD EPYC, Intel Xeon).", "HSE06 relaxation in our DFT code (291 atoms): 1,775 s on 32 vCPUs (AMD EPYC).", "HSE06 single point with a search for lower states in our DFT code (291 atoms): 635 s on 32 vCPUs (AMD EPYC).", "HISS single point with a search for lower states in our DFT code (291 atoms): 627 s on 32 vCPUs (AMD EPYC)."]}